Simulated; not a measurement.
{"series": "A free film of a compound in the phase polar orthorhombic (Pca2₁) with (010) faces, 6 layers of cations thick, with its lattice free, bare", "what_changes": "the compound", "about": "These values are gathered from the members' own records, and the series may have further members that aren't given here. A pair of members is compared in the methods that have both. The methods disagree on it if two put it in opposite orders, each by more than any stated margin, and it's otherwise too close to tell if one is within that margin. Signs are counted likewise. A percentage is null where the mean size is within the margin. Agreement between methods doesn't show that they're right.", "quantities": [{"quantity": "the mean surface energy of its two faces, in J/m²", "methods_and_checks": ["Single points, in VASP unless another code is named, on r²SCAN+rVV10 structures that the learned potential PET-MAD searched, at 0 K with static nuclei. One-shot HSE06 is HSE06's energy and levels on r²SCAN+rVV10's orbitals, without self-consistency. r²SCAN+rVV10's bare surface energies, as means over Wulff shapes, against 17 measured on oxides, nearly all by calorimetry on powders: 28% off on average (our mark is 25%), and 7 are too large in size; the changes between them are 79% off (mark 50%), and 37 of 49 go the right way. This missed our marks. The measurements disagree too: monoclinic ZrO2 has 3.45 J/m² by its heat of solution (Radha et al., 2009), and 1.93 by that of adsorbing water (Drazin and Castro, 2015). r²SCAN+rVV10's shifts of the outer atoms, against 18 from diffraction on TiO2, Al2O3, MgO and ZnO: 64% off on average (our mark is 40%), and 12 are too large in size; 16 of 18 have the right sign. This missed our marks. A search with twice the effort, from another seed, found a lower form, by over 0.02 J/m², in 0 of 40 bare films that keep their phase. The largest gain was 0.00 J/m², or 0% of their mean surface energy. The records give the forms so found, but a film with no such start may have missed as much."], "members": [{"member": "HfO2", "note": "It isn't the lowest form, as even at the crystal's own lattice a film that we count as having left this phase lies 0.42 J/m² lower in r²SCAN+rVV10.", "r²SCAN+rVV10": 2.314, "r²SCAN": 2.059, "PBEsol": 1.9, "LDA": 2.127, "one-shot HSE06": 1.913, "HSE06": 1.907}, {"member": "ZrO2", "note": "It isn't the lowest form, as even at the crystal's own lattice a film that we count as having left this phase lies 0.36 J/m² lower in r²SCAN+rVV10.", "r²SCAN+rVV10": 2.076, "r²SCAN": 1.84, "PBEsol": 1.695, "LDA": 1.925, "one-shot HSE06": 1.727, "HSE06": 1.724}, {"member": "Hf0.5Zr0.5O2", "note": "It isn't the lowest form, as even at the crystal's own lattice a film that we count as having left this phase lies 0.38 J/m² lower in r²SCAN+rVV10.", "r²SCAN+rVV10": 2.185, "r²SCAN": 1.94, "PBEsol": 1.79, "LDA": 2.02, "one-shot HSE06": 1.812, "HSE06": 1.808}], "agreement": {"margin": 0.02, "all methods": {"on_each_member's_sign": {"agree": 3, "disagree": 0}, "on_each_pair's_order": {"agree": 3, "disagree": 0}}, "r²SCAN against r²SCAN+rVV10": {"on_each_member's_sign": {"agree": 3, "disagree": 0}, "on_each_pair's_order": {"agree": 3, "disagree": 0}, "mean_difference": -0.245, "mean_absolute_difference_as_percent_of_the_mean_size": 11.2, "mean_absolute_difference_in_changes_between_members_as_percent_of_their_mean_size": 8.0}, "PBEsol against r²SCAN+rVV10": {"on_each_member's_sign": {"agree": 3, "disagree": 0}, "on_each_pair's_order": {"agree": 3, "disagree": 0}, "mean_difference": -0.397, "mean_absolute_difference_as_percent_of_the_mean_size": 18.1, "mean_absolute_difference_in_changes_between_members_as_percent_of_their_mean_size": 13.9}, "LDA against r²SCAN+rVV10": {"on_each_member's_sign": {"agree": 3, "disagree": 0}, "on_each_pair's_order": {"agree": 3, "disagree": 0}, "mean_difference": -0.168, "mean_absolute_difference_as_percent_of_the_mean_size": 7.7, "mean_absolute_difference_in_changes_between_members_as_percent_of_their_mean_size": 15.1}, "one-shot HSE06 against r²SCAN+rVV10": {"on_each_member's_sign": {"agree": 3, "disagree": 0}, "on_each_pair's_order": {"agree": 3, "disagree": 0}, "mean_difference": -0.374, "mean_absolute_difference_as_percent_of_the_mean_size": 17.1, "mean_absolute_difference_in_changes_between_members_as_percent_of_their_mean_size": 21.8}, "HSE06 against r²SCAN+rVV10": {"on_each_member's_sign": {"agree": 3, "disagree": 0}, "on_each_pair's_order": {"agree": 3, "disagree": 0}, "mean_difference": -0.379, "mean_absolute_difference_as_percent_of_the_mean_size": 17.3, "mean_absolute_difference_in_changes_between_members_as_percent_of_their_mean_size": 23.1}}}, {"quantity": "the film's energy over the compound's usual crystal, in meV per cation", "methods_and_checks": ["Single points, in VASP unless another code is named, on r²SCAN+rVV10 structures that the learned potential PET-MAD searched, at 0 K with static nuclei. One-shot HSE06 is HSE06's energy and levels on r²SCAN+rVV10's orbitals, without self-consistency. r²SCAN+rVV10's bare surface energies, as means over Wulff shapes, against 17 measured on oxides, nearly all by calorimetry on powders: 28% off on average (our mark is 25%), and 7 are too large in size; the changes between them are 79% off (mark 50%), and 37 of 49 go the right way. This missed our marks. The measurements disagree too: monoclinic ZrO2 has 3.45 J/m² by its heat of solution (Radha et al., 2009), and 1.93 by that of adsorbing water (Drazin and Castro, 2015). r²SCAN+rVV10's shifts of the outer atoms, against 18 from diffraction on TiO2, Al2O3, MgO and ZnO: 64% off on average (our mark is 40%), and 12 are too large in size; 16 of 18 have the right sign. This missed our marks. A search with twice the effort, from another seed, found a lower form, by over 0.02 J/m², in 0 of 40 bare films that keep their phase. The largest gain was 0.00 J/m², or 0% of their mean surface energy. The records give the forms so found, but a film with no such start may have missed as much."], "members": [{"member": "HfO2", "note": "It isn't the lowest form, as even at the crystal's own lattice a film that we count as having left this phase lies 0.42 J/m² lower in r²SCAN+rVV10.", "r²SCAN+rVV10": 678.4, "r²SCAN": 625.5, "PBEsol": 580.2, "LDA": 631.0, "one-shot HSE06": 595.7, "HSE06": 594.7}, {"member": "ZrO2", "note": "It isn't the lowest form, as even at the crystal's own lattice a film that we count as having left this phase lies 0.36 J/m² lower in r²SCAN+rVV10.", "r²SCAN+rVV10": 613.8, "r²SCAN": 563.3, "PBEsol": 524.9, "LDA": 577.1, "one-shot HSE06": 544.1, "HSE06": 543.6}, {"member": "Hf0.5Zr0.5O2", "note": "It isn't the lowest form, as even at the crystal's own lattice a film that we count as having left this phase lies 0.38 J/m² lower in r²SCAN+rVV10.", "r²SCAN+rVV10": 642.4, "r²SCAN": 590.6, "PBEsol": 549.8, "LDA": 601.3, "one-shot HSE06": 566.9, "HSE06": 566.1}], "agreement": {"margin": 3.0, "all methods": {"on_each_member's_sign": {"agree": 3, "disagree": 0}, "on_each_pair's_order": {"agree": 3, "disagree": 0}}, "r²SCAN against r²SCAN+rVV10": {"on_each_member's_sign": {"agree": 3, "disagree": 0}, "on_each_pair's_order": {"agree": 3, "disagree": 0}, "mean_difference": -51.7, "mean_absolute_difference_as_percent_of_the_mean_size": 8.0, "mean_absolute_difference_in_changes_between_members_as_percent_of_their_mean_size": 3.7}, "PBEsol against r²SCAN+rVV10": {"on_each_member's_sign": {"agree": 3, "disagree": 0}, "on_each_pair's_order": {"agree": 3, "disagree": 0}, "mean_difference": -93.2, "mean_absolute_difference_as_percent_of_the_mean_size": 14.5, "mean_absolute_difference_in_changes_between_members_as_percent_of_their_mean_size": 14.4}, "LDA against r²SCAN+rVV10": {"on_each_member's_sign": {"agree": 3, "disagree": 0}, "on_each_pair's_order": {"agree": 3, "disagree": 0}, "mean_difference": -41.7, "mean_absolute_difference_as_percent_of_the_mean_size": 6.5, "mean_absolute_difference_in_changes_between_members_as_percent_of_their_mean_size": 16.6}, "one-shot HSE06 against r²SCAN+rVV10": {"on_each_member's_sign": {"agree": 3, "disagree": 0}, "on_each_pair's_order": {"agree": 3, "disagree": 0}, "mean_difference": -76.0, "mean_absolute_difference_as_percent_of_the_mean_size": 11.8, "mean_absolute_difference_in_changes_between_members_as_percent_of_their_mean_size": 20.1}, "HSE06 against r²SCAN+rVV10": {"on_each_member's_sign": {"agree": 3, "disagree": 0}, "on_each_pair's_order": {"agree": 3, "disagree": 0}, "mean_difference": -76.7, "mean_absolute_difference_as_percent_of_the_mean_size": 11.9, "mean_absolute_difference_in_changes_between_members_as_percent_of_their_mean_size": 20.9}}}, {"quantity": "the film's gap, in eV", "methods_and_checks": ["Single points, in VASP unless another code is named, on r²SCAN+rVV10 structures that the learned potential PET-MAD searched, at 0 K with static nuclei. One-shot HSE06 is HSE06's energy and levels on r²SCAN+rVV10's orbitals, without self-consistency. The crystals' ionisation energies in HSE06, one-shot or self-consistent, against 9 from photoemission on oxides and GaN: 7% off on average (our mark is 10%), and 3 are too large in size; the changes between them are 71% off (mark 50%), and 24 of 27 go the right way. This missed our marks. A search with twice the effort, from another seed, found a lower form, by over 0.02 J/m², in 0 of 40 bare films that keep their phase. The largest gain was 0.00 J/m², or 0% of their mean surface energy. The records give the forms so found, but a film with no such start may have missed as much. One-shot gaps are wider than self-consistent ones by 10% in TiO2, 32% in CeO2, and within 5% of them in our other compounds that had both."], "members": [{"member": "HfO2", "note": "It isn't the lowest form, as even at the crystal's own lattice a film that we count as having left this phase lies 0.42 J/m² lower in r²SCAN+rVV10.", "r²SCAN+rVV10": 4.3, "one-shot HSE06": 5.48, "HSE06": 5.37}, {"member": "ZrO2", "note": "It isn't the lowest form, as even at the crystal's own lattice a film that we count as having left this phase lies 0.36 J/m² lower in r²SCAN+rVV10.", "r²SCAN+rVV10": 4.08, "one-shot HSE06": 5.23, "HSE06": 5.13}, {"member": "Hf0.5Zr0.5O2", "note": "It isn't the lowest form, as even at the crystal's own lattice a film that we count as having left this phase lies 0.38 J/m² lower in r²SCAN+rVV10.", "r²SCAN+rVV10": 4.16, "one-shot HSE06": 5.33, "HSE06": 5.23}], "agreement": {"margin": 0.05, "all methods": {"on_each_member's_sign": {"agree": 3, "disagree": 0}, "on_each_pair's_order": {"agree": 3, "disagree": 0}}, "one-shot HSE06 against r²SCAN+rVV10": {"on_each_member's_sign": {"agree": 3, "disagree": 0}, "on_each_pair's_order": {"agree": 3, "disagree": 0}, "mean_difference": 1.17, "mean_absolute_difference_as_percent_of_the_mean_size": 27.9, "mean_absolute_difference_in_changes_between_members_as_percent_of_their_mean_size": 13.6}, "HSE06 against r²SCAN+rVV10": {"on_each_member's_sign": {"agree": 3, "disagree": 0}, "on_each_pair's_order": {"agree": 3, "disagree": 0}, "mean_difference": 1.06, "mean_absolute_difference_as_percent_of_the_mean_size": 25.4, "mean_absolute_difference_in_changes_between_members_as_percent_of_their_mean_size": 9.1}}}, {"quantity": "the crystal's ionisation energy through the film's faces, as their mean, in eV", "methods_and_checks": ["Single points, in VASP unless another code is named, on r²SCAN+rVV10 structures that the learned potential PET-MAD searched, at 0 K with static nuclei. One-shot HSE06 is HSE06's energy and levels on r²SCAN+rVV10's orbitals, without self-consistency. The crystals' ionisation energies in HSE06, one-shot or self-consistent, against 9 from photoemission on oxides and GaN: 7% off on average (our mark is 10%), and 3 are too large in size; the changes between them are 71% off (mark 50%), and 24 of 27 go the right way. This missed our marks. A search with twice the effort, from another seed, found a lower form, by over 0.02 J/m², in 0 of 40 bare films that keep their phase. The largest gain was 0.00 J/m², or 0% of their mean surface energy. The records give the forms so found, but a film with no such start may have missed as much. One-shot gaps are wider than self-consistent ones by 10% in TiO2, 32% in CeO2, and within 5% of them in our other compounds that had both."], "members": [{"member": "HfO2", "note": "It isn't the lowest form, as even at the crystal's own lattice a film that we count as having left this phase lies 0.42 J/m² lower in r²SCAN+rVV10.", "r²SCAN+rVV10": 7.94, "one-shot HSE06": 8.7, "HSE06": 8.7}, {"member": "ZrO2", "note": "It isn't the lowest form, as even at the crystal's own lattice a film that we count as having left this phase lies 0.36 J/m² lower in r²SCAN+rVV10.", "r²SCAN+rVV10": 7.76, "one-shot HSE06": 8.51, "HSE06": 8.53}, {"member": "Hf0.5Zr0.5O2", "note": "It isn't the lowest form, as even at the crystal's own lattice a film that we count as having left this phase lies 0.38 J/m² lower in r²SCAN+rVV10.", "r²SCAN+rVV10": 7.81, "one-shot HSE06": 8.57, "HSE06": 8.57}], "agreement": {"margin": 0.05, "all methods": {"on_each_member's_sign": {"agree": 3, "disagree": 0}, "on_each_pair's_order": {"agree": 2, "disagree": 0, "too_close_to_tell": 1}}, "one-shot HSE06 against r²SCAN+rVV10": {"on_each_member's_sign": {"agree": 3, "disagree": 0}, "on_each_pair's_order": {"agree": 2, "disagree": 0, "too_close_to_tell": 1}, "mean_difference": 0.757, "mean_absolute_difference_as_percent_of_the_mean_size": 9.7, "mean_absolute_difference_in_changes_between_members_as_percent_of_their_mean_size": 5.6}, "HSE06 against r²SCAN+rVV10": {"on_each_member's_sign": {"agree": 3, "disagree": 0}, "on_each_pair's_order": {"agree": 2, "disagree": 0, "too_close_to_tell": 1}, "mean_difference": 0.763, "mean_absolute_difference_as_percent_of_the_mean_size": 9.7, "mean_absolute_difference_in_changes_between_members_as_percent_of_their_mean_size": 5.6}}}, {"quantity": "the mean strain of the free lattice, in per cent", "methods_and_checks": ["Single points, in VASP unless another code is named, on r²SCAN+rVV10 structures that the learned potential PET-MAD searched, at 0 K with static nuclei. One-shot HSE06 is HSE06's energy and levels on r²SCAN+rVV10's orbitals, without self-consistency. It hasn't been checked against measurements. A search with twice the effort, from another seed, found a lower form, by over 0.02 J/m², in 0 of 40 bare films that keep their phase. The largest gain was 0.00 J/m², or 0% of their mean surface energy. The records give the forms so found, but a film with no such start may have missed as much."], "members": [{"member": "HfO2", "note": "It isn't the lowest form, as even at the crystal's own lattice a film that we count as having left this phase lies 0.42 J/m² lower in r²SCAN+rVV10.", "r²SCAN+rVV10": 0.19}, {"member": "ZrO2", "note": "It isn't the lowest form, as even at the crystal's own lattice a film that we count as having left this phase lies 0.36 J/m² lower in r²SCAN+rVV10.", "r²SCAN+rVV10": 0.22}, {"member": "Hf0.5Zr0.5O2", "note": "It isn't the lowest form, as even at the crystal's own lattice a film that we count as having left this phase lies 0.38 J/m² lower in r²SCAN+rVV10.", "r²SCAN+rVV10": 0.21}]}, {"quantity": "the polar shift in the film's middle, as a percentage of the crystal's", "methods_and_checks": ["Single points, in VASP unless another code is named, on r²SCAN+rVV10 structures that the learned potential PET-MAD searched, at 0 K with static nuclei. One-shot HSE06 is HSE06's energy and levels on r²SCAN+rVV10's orbitals, without self-consistency. It hasn't been checked against measurements. A search with twice the effort, from another seed, found a lower form, by over 0.02 J/m², in 0 of 40 bare films that keep their phase. The largest gain was 0.00 J/m², or 0% of their mean surface energy. The records give the forms so found, but a film with no such start may have missed as much."], "members": [{"member": "HfO2", "note": "It isn't the lowest form, as even at the crystal's own lattice a film that we count as having left this phase lies 0.42 J/m² lower in r²SCAN+rVV10.", "r²SCAN+rVV10": 101.0}, {"member": "ZrO2", "note": "It isn't the lowest form, as even at the crystal's own lattice a film that we count as having left this phase lies 0.36 J/m² lower in r²SCAN+rVV10.", "r²SCAN+rVV10": 103.0}, {"member": "Hf0.5Zr0.5O2", "note": "It isn't the lowest form, as even at the crystal's own lattice a film that we count as having left this phase lies 0.38 J/m² lower in r²SCAN+rVV10.", "r²SCAN+rVV10": 102.0}]}]}